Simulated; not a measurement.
{"formula": "BaTiOF4", "space_group": "Pbcm", "property": "surface energy and band edges", "of": {"face": "(1 1 0)", "termination": "F, with Ba at 0.79 Å beneath it as cut"}, "method": {"name": "r²SCAN on a slab, with HSE06 for the band edges that are marked so", "program": "dft", "known_error": "In our tests on ten faces, ionisation energies were on average 0.4 eV off in HSE06 and 0.8 in r²SCAN, and up to 1.1 and 1.7 too low (MgO), and seven faces' affinities 0.3 and 0.4 eV off on average, and up to 0.9 and 1.2; the surface energy is untested."}, "notes": ["The band edges are the crystal's own, and leave out the face's states in the gap.", "The cut isn't flat, but goes round some atoms.", "The cut breaks 17.2 Ba–F (2.68 to 3.24 Å) and 4.9 Ba–O (2.96 Å) bonds per nm², for the two new faces together.", "The slab is bare and stoichiometric. A learned potential (PET-OMat) chose its cut and starting positions, from which r²SCAN relaxed it, with its middle held. A reconstruction may have been missed.", "The remaining notes are on the crystal's structure and ground state.", "In a wide-gap oxide of Ti, V, Nb, Ta, Mo or W, the gap in r²SCAN is typically 0 to 15% below the measured edge of absorption, by our tests."], "structure": {"cell": {"a": 5.152, "b": 13.741, "c": 5.532}, "sites": [["Ba", "4d", 0.2415, 0.0932, 0.25], ["Ti", "4d", 0.186, 0.8232, 0.25], ["O", "4c", 0.9533, 0.25, 0], ["F", "4d", 0.1023, 0.4134, 0.25], ["F", "4d", 0.4905, 0.2647, 0.25], ["F", "8e", 0.3188, 0.5816, 0.5126]], "relaxed_in": "r²SCAN", "starting_structure": "a measured one from the Crystallography Open Database", "slab": {"atoms": 140, "thickness_A": 24.1, "surface_cell": {"a": 5.53, "b": 14.68, "gamma": 90.0}}}, "values": {"surface_energy_J_per_m2": 0.45, "ionisation_energy_eV": 7.18, "electron_affinity_eV": 3.25, "ionisation_energy_hse06_eV": 7.98, "electron_affinity_hse06_eV": 2.79, "gap_at_face_eV": 3.78, "filled_surface_states_above_valence_top_eV": 0.15, "tensile_surface_stress_averaged_over_directions_N_per_m": 0.0, "outer_atoms_move_out_from_slab_middle_A": {"F": -0.07}}, "ground_state": {"method": "r²SCAN", "program": "dft", "energy_above_hull_meV_per_atom": 0, "magnetic_order": "none"}, "run_times": {"this_property": ["The learned potential PET-OMat, first guess at the structure, which DFT may not use (28 atoms): 11 s on 4 vCPUs (AMD EPYC).", "The learned potential PET-OMat, screening and relaxations of candidate slabs, 4 runs: from 2.9 min (at most 128 atoms, 1 face) to 13 min (at most 128 atoms, 13 faces) on 16 vCPUs (AMD EPYC), summing to 29 min.", "r²SCAN relaxation in a fixed cell, 6 runs (cell with vacuum): from 15 s (28 atoms, 12 k-points, 6 steps) to 4.0 min (168 atoms, 4 k-points, 9 steps) on 16 vCPUs (AMD EPYC), summing to 11 min.", "r²SCAN single point, 4 runs (28 atoms): from 13 s (9 k-points, cell with vacuum) to 31 s (16 k-points, cell with vacuum) on 4 vCPUs (AMD EPYC), summing to 98 s.", "r²SCAN single point, 8 runs: from 17 s (56 atoms, 20 k-points) to 99 s (140 atoms, 8 k-points, cell with vacuum) on 16 vCPUs (AMD EPYC), summing to 6.2 min.", "r²SCAN single point with band energies, 3 runs (cell with vacuum): from 46 s (56 atoms, 16 k-points, bands at 28 k-points) to 6.9 min (168 atoms, 4 k-points, bands at 14 k-points) on 16 vCPUs (AMD EPYC), summing to 11 min.", "r²SCAN single point with band energies (28 atoms, 18 k-points, bands at 1 k-point): 14 s on 4 vCPUs (AMD EPYC).", "HSE06 single point with band energies (28 atoms, 18 k-points, bands at 3 k-points): 29 s on 16 vCPUs (AMD EPYC).", "HSE06 single point, 3 runs (cell with vacuum): from 24 s (28 atoms, 9 k-points) to 2.7 min (112 atoms, 2 k-points) on 16 vCPUs (AMD EPYC), summing to 5.2 min.", "Together these used 17 vCPU-hours.", "These runs were for 3 cuts of its faces together."]}}